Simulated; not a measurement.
{"formula": "In3GaAs4", "space_group": "P-43m", "property": "surface energy and band edges", "of": {"face": "(1 0 0)", "termination": "half a plane of In, with 2 As at 1.56 Å beneath it as cut"}, "method": {"name": "r²SCAN+rVV10 on a slab, with HSE06 for the band edges that are marked so", "program": "dft", "known_error": "In our tests on ten faces, ionisation energies were on average 0.4 eV off in HSE06 and 0.8 in r²SCAN, and up to 1.1 and 1.7 too low (MgO), and seven faces' affinities 0.3 and 0.4 eV off on average, and up to 0.9 and 1.2; the surface energy is untested."}, "notes": ["The cut leaves half of one plane on each side, and a face that ends in a whole plane can have very different values.", "The cut breaks 11.2 In–As (2.62 Å) bonds per nm², for the two new faces together.", "The slab is bare and stoichiometric. A learned potential (PET-OMat) chose its cut and starting positions, from which r²SCAN+rVV10 relaxed it, with its middle held. A reconstruction may have been missed."], "caution": "Some of these results are doubtful; see the notes after them.", "structure": {"cell": {"a": 5.973}, "sites": [["In", "3c", 0, 0.5, 0.5], ["Ga", "1a", 0, 0, 0], ["As", "4e", 0.2395, 0.2395, 0.2395]], "relaxed_in": "r²SCAN+rVV10", "starting_structure": "an ordered model of a disordered alloy, made by putting other elements into a structure from the Materials Project or the Crystallography Open Database and relaxing it with the learned potential PET-OMat", "slab": {"atoms": 32, "thickness_A": 23.9, "surface_cell": {"a": 5.97, "b": 5.97, "gamma": 90.0}}}, "values": {"surface_energy_J_per_m2": 0.92, "ionisation_energy_eV": 4.69, "electron_affinity_eV": 4.43, "ionisation_energy_hse06_eV": 4.8, "electron_affinity_hse06_eV": 4.22, "gap_at_face_eV": 0.26, "tensile_surface_stress_averaged_over_directions_N_per_m": 0.4, "outer_atoms_move_out_from_slab_middle_A": {"In": -1.19}}, "ground_state": {"method": "r²SCAN+rVV10", "program": "dft", "energy_above_hull_meV_per_atom": 15, "magnetic_order": "none"}, "notes_on_the_results": {"notes": ["Relaxing moves In atoms by up to 1.2 Å, so the values are of a face that has rearranged, and may no longer end as it was cut.", "The remaining notes are on the crystal's structure and ground state.", "In r²SCAN+rVV10, a gap as narrow as this crystal's is often half the real one, or less."]}, "run_times": {"this_property": ["The learned potential PET-OMat, first guess at the structure, which DFT may not use (8 atoms): 10 s on 4 vCPUs (AMD EPYC).", "The learned potential PET-OMat, screening and relaxations of candidate slabs, 4 runs (at most 128 atoms): from 49 s (1 face) to 4.0 min (9 faces) on 16 vCPUs, summing to 7.5 min.", "r²SCAN+rVV10 single point, 20 runs: from 13 s (24 atoms, 25 k-points, cell with vacuum) to 8.3 min (96 atoms, 25 k-points, cell with vacuum) on 16 vCPUs (AMD EPYC), summing to 37 min.", "r²SCAN+rVV10 single point, 10 runs: from 7 s (8 atoms, 150 k-points) to 2.9 min (32 atoms, 15 k-points, cell with vacuum) on 4 vCPUs, summing to 10 min.", "r²SCAN+rVV10 relaxation in a fixed cell (24 atoms, 12 k-points, cell with vacuum, 4 steps): 1.8 min on 4 vCPUs (Intel Xeon 6975P-C).", "r²SCAN+rVV10 relaxation in a fixed cell, 9 runs (cell with vacuum): from 18 s (24 atoms, 16 k-points, 4 steps) to 6.7 min (96 atoms, 12 k-points, 6 steps) on 16 vCPUs, summing to 22 min.", "r²SCAN+rVV10 relaxation in a fixed cell (32 atoms, 8 k-points, cell with vacuum, 6 steps): 5 s on one H100 GPU.", "r²SCAN+rVV10 single point with band energies, 5 runs (cell with vacuum): from 32 s (32 atoms, 25 k-points, bands at 20 k-points) to 10 min (96 atoms, 25 k-points, bands at 14 k-points) on 16 vCPUs (AMD EPYC), summing to 21 min.", "r²SCAN+rVV10 single point with band energies (8 atoms, 5×5×5 k-mesh, bands at 1 k-point): 7 s on 4 vCPUs (AMD EPYC).", "HSE06 single point with band energies, 2 runs (8 atoms, 5×5×5 k-mesh): 21 s (bands at 1 k-point) and 75 s (bands at 3 k-points) on 16 vCPUs.", "HSE06 single point, 3 runs (cell with vacuum): from 4.9 min (24 atoms, 9 k-points) to 18 min (32 atoms, 6 k-points) on 16 vCPUs (AMD EPYC), summing to 32 min.", "HSE06 single point, 2 runs (64 atoms, 4 k-points, cell with vacuum): 2.1 to 2.7 h each on 32 vCPUs (Intel Xeon).", "Together these used 188 vCPU-hours and 5 s of an H100.", "These runs were for 6 cuts of its faces together."]}}